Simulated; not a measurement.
{"formula": "La2VIr3Ge4", "space_group": "P-4m2", "property": "relaxed structure and formation energy", "method": {"name": "r²SCAN", "program": "dft", "known_error": "On magnetic metals in our tests, it missed measured formation enthalpies by 0.08 eV per atom and volumes by 2% on average. Its competing phases and elements may have used any of our builds. Put on one zero, their energies agreed within 0.13 meV per atom in nine of ten, but about one magnetic run in fifty ended in another state."}, "notes": ["A learned potential took the relaxation's first steps, and DFT finished it. No distortion of lower symmetry was looked for, except any that an order of spins or orbitals brings, so the crystal may be unstable against one.", "The values with spin–orbit coupling rest on a further run, with no atom moved and the spins started along c. All the others leave it out.", "The hull is built from a list of measured and predicted phases of these elements, in the same method. Most of those were relaxed by a learned potential and then loosely by DFT, which in a few left the potential's cell as it was.", "In our tests the cohesive energies of 22 transition metals missed by 0.4 eV per atom on average, and a compound carries its elements' errors in proportion.", "The states at the Fermi level are averaged over about 0.1 eV.", "A label such as Ir1 counts that element's sites, in the structure's order.", "Our list of phases has no other structure of this formula, so none was compared.", "r²SCAN can give a metal moments that are too large, or that the real one lacks, and can choose the wrong order."], "structure": {"cell": {"a": 4.324, "c": 10.202}, "sites": [["La", "2g", 0, 0.5, 0.2558], ["V", "1a", 0, 0, 0], ["Ir", "1b", 0.5, 0.5, 0], ["Ir", "2g", 0, 0.5, 0.6226], ["Ge", "1c", 0.5, 0.5, 0.5], ["Ge", "1d", 0, 0, 0.5], ["Ge", "2g", 0, 0.5, 0.8676]], "relaxed_in": "r²SCAN", "before_relaxation": {"source": "a calculated one from the Alexandria database", "space_group": "P-4m2", "cell": {"a": 4.322, "c": 10.341}, "sites": [["La", "2g", 0, 0.5, 0.2547], ["V", "1a", 0, 0, 0], ["Ir", "1b", 0.5, 0.5, 0], ["Ir", "2g", 0, 0.5, 0.6233], ["Ge", "1c", 0.5, 0.5, 0.5], ["Ge", "1d", 0, 0, 0.5], ["Ge", "2g", 0, 0.5, 0.8676]]}}, "values": {"formation_energy_eV_per_atom": -0.776, "energy_above_hull_meV_per_atom": 66, "cohesive_energy_eV_per_atom": 5.72, "band_gap_eV": 0.0, "states_at_fermi_level_per_eV_per_atom": 0.6, "unenhanced_sommerfeld_coefficient_mJ_per_K2_per_mol_of_atoms": 1.42, "density_g_per_cm3": 10.41, "volume_Å3_per_atom": 19.08, "magnetic_order": "antiferromagnetic", "kind_of_order_is_decided_in_this_method": true, "net_moment_μB_per_formula_unit": 0.0, "formation_energy_with_spin_orbit_eV_per_atom": -0.772, "band_gap_with_spin_orbit_eV": 0.0, "states_at_fermi_level_with_spin_orbit_per_eV_per_atom": 0.59, "dimensions_of_bonding": 3, "is_polar": false, "nearest_neighbours_Å": {"Ir–Ge": 2.5, "V–Ge": 2.55, "La–Ge": 3.3}, "neighbours": {"La": "8 Ge (4 at 3.30 and 4 at 3.31 Å), 6 Ir (4 at 3.30 and 2 at 3.39 Å) and 2 V at 3.39 Å [1 more Ge at 3.96 Å]", "V": "4 Ge at 2.55 Å, 4 Ir at 3.06 Å and 4 La at 3.39 Å", "Ir1": "4 Ge at 2.55 Å, 4 V at 3.06 Å and 4 La at 3.39 Å", "Ir2": "5 Ge at 2.50 Å and 4 La at 3.30 Å", "Ge1 and Ge2": "4 Ir at 2.50 Å, 4 Ge at 3.06 Å and 4 La at 3.30 Å", "Ge3": "3 Ir (1 at 2.50 and 2 at 2.55 Å), 2 V at 2.55 Å and 4 La at 3.31 Å [1 more La at 3.96 Å]"}, "shortest_distances_of_other_pairs_Å": {"Ir–Ir": 3.95}, "lowest_mixture_of_other_formulas": [{"formula": "LaIrGe2", "space_group": "Cmcm", "share_of_atoms": 0.533, "formation_energy_eV_per_atom": -0.896, "structure_is_by_analogy": true}, {"formula": "LaIr2Ge2", "space_group": "P4/nmm", "share_of_atoms": 0.333, "formation_energy_eV_per_atom": -0.869, "structure_is_from": "the Materials Project"}, {"formula": "V3Ir", "space_group": "Pm-3n", "share_of_atoms": 0.133, "formation_energy_eV_per_atom": -0.563, "structure_is_from": "the Materials Project"}], "energy_above_that_mixture_meV_per_atom": 66}, "notes_on_the_results": {"notes": ["The formation energy is relative to double hcp La, bcc V, fcc Ir and diamond Ge."]}, "run_times": {"relaxation_and_ground_state": ["The learned potential PET-OMat, first guess at the structure, which DFT may not use (10 atoms): 10 s on 4 vCPUs (AMD EPYC).", "r²SCAN single point, 6 runs (10 atoms): from 23 s (192 k-points, light settings) to 47 s (256 k-points, spin-polarised, light settings) on 4 vCPUs (Intel Xeon), summing to 3.6 min.", "r²SCAN single point, 10 runs (spin-polarised): from 25 s (10 atoms, 486 k-points) to 2.2 min (40 atoms, 50 k-points, light settings) on 16 vCPUs (Intel Xeon), summing to 10 min.", "r²SCAN relaxation, 3 runs (spin-polarised): from 33 s (10 atoms, 196 k-points, 6 steps) to 1.9 min (20 atoms, 108 k-points, 4 steps) on 16 vCPUs (Intel Xeon), summing to 4.2 min.", "r²SCAN single point with band energies (20 atoms, 256 k-points, bands at 113 k-points, spin-polarised): 3.9 min on 16 vCPUs (Intel Xeon).", "r²SCAN single point with density of states (20 atoms, 60 k-points, 480-point k-mesh for the density of states, spin-polarised): 91 s on 16 vCPUs (Intel Xeon).", "r²SCAN+SOC single point with density of states (20 atoms, 60 k-points, 480-point k-mesh for the density of states): 3.0 min on 16 vCPUs (Intel Xeon).", "Together these used 6.4 vCPU-hours."]}}